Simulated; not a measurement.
{"formula": "YSc3Zr2N6", "space_group": "C2/m", "property": "orbital make-up of the electronic states", "method": {"name": "r²SCAN, with Löwdin's projections of the states", "program": "our DFT code", "known_error": "In our tests on 61 crystals, our DFT code and VASP agreed within 0.05 eV on a centre and 1 point on a share nine times in ten, but another choice of orbitals often changes a share by 10 to 60% of itself, and typically moves a centre by 0.1 eV, or by 0.3 for an early metal's d and 0.7 for a metal's p."}, "notes": ["Our DFT code projects the states on free atoms' orbitals, made orthogonal by Löwdin's method, and our own script averages over energy, so counts and shares are approximate.", "A shell's centre is the mean energy of the middle 80% of its filled states, over all its element's atoms, and its marks are the means around their 10% and 90% points. Its count includes its share of the bonds, so a formally empty shell has one too.", "What a shell has below the lowest energy that is counted, as in the 2s bands of N, O and F, is left out, so its count can be short.", "Energies are from the Fermi level, and states are counted down to −12 eV. A shell may have gaps between its marks, so its centre is a mean and needn't be a level. Weight in a distant band can pull a mark far out, and the centre too.", "Densities of states are of both spins, and are converged to about 5%, except beside narrow peaks and in dips. Those at the Fermi level are averaged over about 0.1 eV, so beside a steep edge they take in its tail.", "The rest of the states lies in shells that aren't named, such as most elements' outer s, or in no orbital, as between the atoms. Most metals' empty p shells aren't projected on, so their neighbours' counts and shares take in part of that weight.", "The d shells of Y and Sc are wide enough to take in part of the neighbours' states, so their weight in the filled states and at the Fermi level can be too high."], "values": {"filled_shells": {"Y 4d": {"electrons_per_atom": 1.6, "centre_eV": -4.04, "lower_mark_eV": -5.8, "upper_mark_eV": -1.5}, "Sc 3d": {"electrons_per_atom": 1.5, "centre_eV": -3.83, "lower_mark_eV": -5.6, "upper_mark_eV": -0.9}, "Zr 4d": {"electrons_per_atom": 2.3, "centre_eV": -4.33, "lower_mark_eV": -6.0, "upper_mark_eV": -0.9}, "N 2p": {"electrons_per_atom": 4.2, "centre_eV": -4.26, "lower_mark_eV": -5.7, "upper_mark_eV": -3.0}}, "states_at_the_fermi_level_per_eV_per_atom": 0.2, "mean_states_per_eV_per_atom_in_ranges_from_the_fermi_level": {"−1.5 to 0 eV": 0.11, "−0.3 to 0 eV": 0.18, "0 to 0.3 eV": 0.21, "0 to 1.5 eV": 0.28}, "shares_at_the_fermi_level_percent": {"Zr 4d": 38, "Sc 3d": 34, "N 2p": 18, "Y 4d": 8, "the rest": 2}, "states_at_the_fermi_level_per_eV_per_atom_of_its_element": {"Y 4d": 0.19, "Sc 3d": 0.27, "Zr 4d": 0.44, "N 2p": 0.07}}, "structure": {"cell": {"a": 14.139, "b": 3.245, "c": 6.497, "beta": 102.99}, "sites": [["Y", "2a", 0, 0, 0], ["Sc", "2c", 0, 0, 0.5], ["Sc", "4i", 0.3328, 0, 0.1672], ["Zr", "4i", 0.333, 0, 0.6648], ["N", "4i", 0.1676, 0, 0.5831], ["N", "4i", 0.1714, 0, 0.0893], ["N", "4i", 0.4979, 0, 0.7368]], "relaxed_in": "r²SCAN", "starting_structure": "a calculated one from the Alexandria database"}, "ground_state": {"method": "r²SCAN", "program": "our DFT code", "energy_above_hull_meV_per_atom": 35, "magnetic_order": "none"}, "notes_on_the_results": {"notes": ["Within 1.5 eV of the Fermi level the density of states, per eV and atom and averaged over about 0.1 eV, is highest (0.39) at the upper end of that range. Within 1.5 eV of the Fermi level it is lowest (0.036) at the lower end of that range."]}, "run_times": {"this_property": ["Our DFT code, r²SCAN single point with density of states (12 atoms, 726 k-points, 4,851-point k-mesh for the density of states): 65 s on 16 vCPUs (AMD EPYC)."]}}